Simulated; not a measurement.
{"formula": "CaCu3Cr2Sb2O12", "space_group": "Pn-3", "property": "electric field gradients and quadrupole couplings", "method": {"name": "r²SCAN+U (U = 3 eV on Cu and 1 eV on Cr)", "program": "dft", "known_error": "In our tests on 74 crystals, none a known magnet or with a U, 83 quadrupole couplings lay typically 10% from the measured ones, but small ones can be far off, and in four salts with nearly degenerate d orbitals Fe's Mössbauer splittings were mostly 1.6 to 3 times too large."}, "notes": ["The gradients are for atoms at rest. Vzz is the tensor's principal value of largest size. A coupling is the size of eQVzz/h, for the isotope's tabulated quadrupole moment Q (Stone, IAEA, INDC(NDS)-0833, 2021).", "Spin–orbit coupling is left out, which can move the gradients at and beside Sb. In our tests it moved some heavy elements' by next to nothing, and Bi's in Bi₂Se₃ by over half.", "The gradients are those of the magnetic state, whose order, uneven filling of the orbitals or slight distortion can give a site a gradient or an asymmetry that the structure's symmetry forbids. Where it makes a site's atoms differ, the largest is given. An NQR line leaves out the hyperfine field of that order, which would split it.", "The remaining notes are on the crystal's structure and ground state.", "In our tests on ten oxides and oxychlorides of divalent Cu, the gap in r²SCAN with a U missed measured ones by 0.4 eV on average, and was from 1.0 too narrow to 0.4 too wide.", "r²SCAN+U can choose the wrong magnetic order, or give one to a crystal that really has none."], "caution": "Some of these results are doubtful; see the notes after them.", "structure": {"origin_choice": 2, "cell": {"a": 7.462}, "sites": [["Ca", "2a", 0.25, 0.25, 0.25], ["Cu", "6d", 0.25, 0.75, 0.75], ["Cr", "4b", 0, 0, 0], ["Sb", "4c", 0.5, 0.5, 0.5], ["O", "24h", 0.054, 0.5731, 0.7504]], "relaxed_in": "r²SCAN+U (U = 3 eV on Cu and 1 eV on Cr)", "starting_structure": "a calculated one from the Open Quantum Materials Database"}, "values": {"sites": {"Ca": {"Vzz_1e21_V_per_m2": 0.0}, "Cu": {"Vzz_1e21_V_per_m2": -9.3, "asymmetry": 0.22, "Vzz_axis": "along ⟨100⟩", "isotope": "63Cu", "quadrupole_coupling_size_MHz": 49.5, "highest_NQR_line_MHz": 24.9}, "Cr": {"Vzz_1e21_V_per_m2": -0.79, "asymmetry": 0.0, "isotope": "53Cr", "quadrupole_coupling_size_MHz": 2.88, "highest_NQR_line_MHz": 1.44}, "Sb": {"Vzz_1e21_V_per_m2": -1.57, "asymmetry": 0.0, "isotope": "121Sb", "quadrupole_coupling_size_MHz": 20.6, "highest_NQR_line_MHz": 6.19}, "O": {"Vzz_1e21_V_per_m2": -8.43, "asymmetry": 0.89, "isotope": "17O", "quadrupole_coupling_size_MHz": 5.22, "highest_NQR_line_MHz": 1.41}}}, "ground_state": {"method": "r²SCAN+U", "program": "dft", "energy_above_hull_meV_per_atom": 0, "magnetic_order": "ferrimagnetic"}, "notes_on_the_results": {"notes": ["By Löwdin's projections, Cu's d orbitals hold 9.30 electrons, and dxy + dx²−y² − (dxz + dyz)/2 − dz² is −0.62, with z along the axis of Vzz. These counts move charge from anions to cations, so they compare only between sites with like neighbours, and to about 0.03 electron. A positive imbalance makes Vzz more positive, but uneven p orbitals, which aren't counted, often outweigh it.", "Where the asymmetry is near 1, Vzz's sign and axis say little.", "The remaining notes are on the crystal's structure and ground state.", "The electrons with a U may settle in several states, and this is the lowest that a search found in this cell."]}, "run_times": {"this_property": ["r²SCAN+U single point with electric field gradients (40 atoms, 5×5×5 k-mesh, spin-polarised): 43 s on 16 vCPUs (AMD EPYC).", "r²SCAN+U single point (40 atoms, 5×5×5 k-mesh, spin-polarised): 47 s on 16 vCPUs (AMD EPYC).", "Together these used 24 vCPU-minutes."]}}